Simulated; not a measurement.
{"property": "core-level binding energies and their shifts (XPS)", "surface": "hydroxylated α-Al₂O₃(0001), with 15.3 bridging OH per nm²", "species": "Ga2Cl6 (gallium trichloride dimer), after a reaction on the surface. It is split into 2 × Cl3Ga (bonded to the surface's O). Within the adsorbate 2 Ga–Cl bonds opened.", "structure_from": "r²SCAN+rVV10 in our DFT code relaxed it, after a search with a learned potential. That search was for the whole adsorbate and met this product on the way, so other products may lie lower, and the barrier to it wasn't calculated. In that functional it lies at -2.73 eV from the clean slab and the free adsorbate.", "series": ["Core levels of the products of the adsorption of Ga2Cl6 on the metals, nitrides and oxides that meet in selective deposition, changing the surface"], "slab": "The slab was cut from the bulk crystal, with 4 Al–O₃–Al layers, of which the lowest is held. Each outer Al was replaced by three H. Its back is bare and relaxed. Here its cell has 49 Al, 84 O, 21 H, 2 Ga and 6 Cl in all, on 1.37 nm², which makes 0.73 of the added species per nm².", "definition": "A binding energy is the energy that takes one electron out of that atom's core shell, with the other electrons relaxed and the nuclei held, as in the main line of an X-ray photoelectron spectrum (XPS). It counts from the clean face's vacuum level, with the substrate's own lines held where they are on the clean face, as spectra are aligned in practice. A measured spectrum counts from the sample's Fermi level, and so lies several eV lower, so it's the distances between the lines here, the substrate's included, that compare with one. A shift is this line less the other, so that a positive one is a higher binding energy. Its initial-state part is the change in the depth of the shell's Kohn–Sham level without a hole, and its final-state part is the rest, which is negative where the hole is better screened. Satellites, multiplets and vibrations are left out.", "method": "Plane-wave PAW DFT in VASP 6.6.1, in r²SCAN, HSE06 and PBEsol, all on that one structure, with a cutoff of 450 eV, real-space projectors, Gaussian smearing of 0.05 eV, the Γ point, and the Coulomb kernel cut off across the vacuum. The PAW files are Al_GW, O, H, Ga_d and Cl_GW. Each energy is the difference of two self-consistent total energies, with and without the hole (ΔSCF). The hole is spherical and has no spin, and the rest of the core is frozen. The runs have no spin. The electron leaves the slab. Our own classical correction turns the thin slab, with a hole in every cell, into a thick solid with one hole. It treats the hole as a charge in a layered dielectric (after Komsa and Pasquarello, Phys. Rev. Lett. 110, 095505, 2013), whose permittivity is the slab's own answer to a field in r²SCAN. With a hole the bands' fillings are held, with few or no empty bands, so VASP's warnings of too few bands and of their order are expected. The energy is minimised until a step gains under 3 meV, or for at most 16 steps (twice, if those still gain over 30), in PBEsol from the ground state's orbitals, and then in each other functional from the last one's. That aims at the state which grows out of the ground state, though where the hole pulls an empty level down, electrons can drift into it. Charges are Bader's, from critic2, and count the hole's own. They're only a rough guide to a shift, since a hole makes its atom's basin swell, and the border between two atoms of one element moves easily. So a species' gain of Bader electrons overstates what the hole draws from the slab, most of all where its atom is bonded to the surface. A bond here is a distance within about 0.4 Å of the sum of two covalent radii.", "scale": "The calculation gives only differences, so each functional is made to match one measured line of each element, which no shift depends on: Ga 2p3/2 at 1116.4 eV from the Fermi level in gallium (as given by the X-Ray Data Booklet), with HSE06 made to match r²SCAN on GaMe3 gas instead; Cl 2p3/2 at 207.39 eV in HCl gas (as given by Beach, 1985); O 1s at 539.9 eV in H2O gas (as given by Ozaki et al., 2016); Al 2p3/2 at 72.7 eV from the Fermi level in aluminium (as given by Preobrajenski et al., 2021), with HSE06 made to match r²SCAN on AlCl3 gas instead. ", "known_errors": "Our lab check was on OH, water and small molecules on oxides, half of them on TiO₂. r²SCAN missed 14 measured shifts between two lines of one element in one sample by 0.30 eV on average, or 11% of their mean size (HSE06 by 0.31 eV and PBEsol by 0.29 eV), and by 1.1 at most, and had the right sign in 14 of the 14 of 0.2 eV or more. It missed 4 distances between lines of unlike elements by 0.34 eV on average, or 0.16% (HSE06 by 0.26 eV and PBEsol by 0.53 eV), and by 0.5 at most. That met our own marks. It had no case like this one, with such a species on this sort of substrate, so these values' errors may be larger. The scale of Ga and Al is set in a metallic crystal, and carries over to other materials less well. On such scales r²SCAN's binding energies of gases were off from measurements by -0.1 to +0.1 eV for Sn, -1.2 to -0.3 eV for Ti, -1.1 to -0.3 eV for Cr, +0.3 to +0.4 eV for Fe and +0.2 to +0.9 eV for Co (at most 0.3%), and no other element was tested. A distance between such a line and another element's has that error too, and shifts between like compounds should be surer. On the molecules by which we chose the PAW files, r²SCAN's shifts differed on average from those of all-electron PySCF, whose whole core relaxes, by 0.04 eV for Ga (2%; 4 molecules; 0.29 eV in the final-state part alone), 0.09 eV for Cl (3%; 7 molecules; 0.03 eV in the final-state part alone), 0.03 eV for O (2%; 8 molecules; 0.05 eV in the final-state part alone) and 0.15 eV for Al (6%; 6 molecules; 0.09 eV in the final-state part alone). In tests on a few insulators and semiconductors, a line moved by 0.03 eV on average and 0.16 at most with the holes twice as far apart, at the same coverage (21 holes, in PBEsol); by 0.03 eV on average and 0.10 at most with a thicker slab (9 holes, in PBEsol); by 0.01 eV on average and 0.08 at most with a finer k-mesh (15 holes, in PBEsol); by 0.03 eV on average and 0.13 at most with a cutoff of 600 eV and exact projectors (9 holes, in r²SCAN). Between our thin slabs of one compound, the distance of the substrate's own lines from each other varies by up to about 0.4 eV (0.7 in SrTiO₃). No shift of a surface species from a free molecule was checked against measurements, and such a one also has the error of the face's vacuum level. The lines are for this coverage, and include the field of the species in the other cells. In three PBEsol tests outside metals, a quarter of the coverage moved a line by 0.14 to 0.37 eV, or 14 to 27% of the species' change to the vacuum level. A line also depends on its structure: bonds 0.02 Å shorter moved one molecule's Hf 4f by 0.22 eV.", "substrate": {"about": "Its own lines are of a hole on one atom near the clean slab's middle, which is only 4 Å under its outermost atoms, moved by their initial-state shifts to the mean of that element's atoms there.", "binding_energy_eV": {"Al 2p3/2": {"r²SCAN": 77.52, "HSE06": 77.42, "PBEsol": 77.28}, "O 1s": {"r²SCAN": 534.24, "HSE06": 534.16, "PBEsol": 534.34}}, "standard_deviation_of_those_atoms'_levels_in_r²SCAN_eV": {"Al": 0.13, "O": 0.04}, "electronic_permittivity_in_the_slab's_middle_in_r²SCAN": 3.1, "change_of_the_vacuum_level_from_the_clean_face's_in_r²SCAN_eV": 1.92}, "lines": [{"line": "Ga 2p3/2", "atom": "Ga1", "which_is": "Ga in Cl3Ga, bonded to 3 Cl, and to O of the surface", "atoms_like_it_with_itself": 2, "bond_lengths_ang": {"Cl": [2.16, 2.17, 2.17], "surface O": [1.94]}, "height_over_the_clean_face's_outermost_heavy_atom_ang": 2.1, "binding_energy_eV": {"r²SCAN": 1122.81, "HSE06": 1122.85, "PBEsol": 1122.6}, "in_r²SCAN": {"bader_charge_without_and_with_the_hole_e": [1.67, 1.98], "species'_gain_of_bader_electrons_with_the_hole": 0.19, "correction_for_the_hole's_images_already_included_eV": 2.47}}, {"line": "Cl 2p3/2", "atom": "Cl2", "which_is": "Cl in Cl3Ga, bonded to Ga", "atoms_like_it_with_itself": 6, "bond_lengths_ang": {"Ga": [2.17]}, "hydrogen_bonds": ["accepted from O, 2.16 Å from the H"], "height_over_the_clean_face's_outermost_heavy_atom_ang": 2.9, "binding_energy_eV": {"r²SCAN": 203.23, "HSE06": 203.19, "PBEsol": 203.29}, "in_r²SCAN": {"bader_charge_without_and_with_the_hole_e": [-0.58, 0.11], "species'_gain_of_bader_electrons_with_the_hole": 0.14, "range_of_the_like_atoms'_initial-state_shifts_from_this_one_eV": [-0.09, 0.16], "correction_for_the_hole's_images_already_included_eV": 2.52}}, {"line": "O 1s", "atom": "O3", "which_is": "surface O bonded to H and 2 Al, and to Ga of the species", "atoms_like_it_with_itself": 2, "bond_lengths_ang": {"H": [0.99], "Al": [1.93, 2.23], "species Ga": [1.94]}, "hydrogen_bonds": ["donated to O, 1.93 Å from the H", "donated to O, 2.06 Å from the H"], "height_over_the_clean_face's_outermost_heavy_atom_ang": 0.2, "binding_energy_eV": {"r²SCAN": 536.48, "HSE06": 536.41, "PBEsol": 536.43}, "shifts": [{"from": "the substrate's own line", "eV": {"r²SCAN": 2.24, "HSE06": 2.25, "PBEsol": 2.09}, "initial-state_part_in_r²SCAN_eV": 2.07, "final-state_part_in_r²SCAN_eV": 0.17}], "in_r²SCAN": {"bader_charge_without_and_with_the_hole_e": [-1.44, -0.95], "range_of_the_like_atoms'_initial-state_shifts_from_this_one_eV": [0.0, 0.08], "correction_for_the_hole's_images_already_included_eV": 2.31}}], "agreement_of_the_functionals": {"shifts_whose_sign_they_agree_on": 1, "shifts_whose_sign_they_disagree_on": 0, "their_mean_span": "0.16 eV, or 7% of the shifts' mean size"}, "clean_face's_top_atoms'_binding_energies_in_r²SCAN_eV": ["O bonded to H and 2 Al, 0.0 Å deep: 535.89", "O bonded to 4 Al, 2.2 Å deep: 534.48"], "structure": {"about": "In Å, with z along the outward normal. The atoms with lines are numbered, and the rest of the species and the slab's nearest atoms follow.", "cell_ang": [[12.576, 0.0, 0.0], [-6.288, 10.891, 0.0], [0.0, 0.0, 20.0]], "atoms": ["Ga1 0.00 0.00 0.00", "Cl2 -4.59 -1.50 0.76", "O3 -0.10 -0.07 -1.94", "Ga -4.00 -3.45 0.04", "Cl -5.59 -4.82 0.58", "Cl -2.11 -4.18 0.79", "Cl 1.49 1.45 0.63", "Cl 0.59 -1.95 0.72", "Cl -1.93 0.69 0.71", "H 0.65 0.54 -2.17", "Al 0.14 -1.65 -3.01", "O -3.77 -3.24 -1.89", "H -5.38 -1.29 -1.24", "Al -1.71 0.48 -3.38", "H -1.90 1.79 -1.24", "H -1.74 -5.06 -1.26", "H 1.00 2.64 -1.27", "H -2.77 -0.22 -1.24", "H 1.86 -2.07 -1.27", "H -6.38 -3.52 -1.25", "H -3.01 -2.62 -1.99", "H -4.43 -6.12 -1.27", "H -0.70 -2.98 -1.23", "H 2.83 0.20 -1.26", "O -1.90 1.92 -2.19", "O 1.24 -0.65 -4.25", "O 2.57 0.38 -2.17", "O 1.69 -2.10 -2.21", "O -2.81 -0.50 -2.16", "O -1.24 -1.12 -4.21", "O -1.00 -2.72 -2.11", "O 0.78 2.60 -2.20", "O -0.49 1.59 -4.26"]}, "run_times": ["the ground state of a slab in VASP, in PBEsol and then r²SCAN and then HSE06, with its answer to a field (162 atoms): 1,185 s on 16 vCPUs (Intel Xeon).", "a core hole of a slab in VASP, in PBEsol and then r²SCAN and then HSE06, 3 runs (162 atoms): 938 to 1,304 s each on 16 vCPUs (AMD EPYC)."]}